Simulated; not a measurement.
{"formula": "BaCu2O3", "space_group": "Cmmm", "property": "relaxed structure and formation energy", "method": {"name": "r²SCAN", "program": "dft", "known_error": "On oxides and halides in our tests, it missed measured formation enthalpies by 0.07 eV per atom and volumes by 1% on average. Its competing phases and elements may have used any of our builds. Put on one zero, their energies agreed within 0.13 meV per atom in nine of ten, but about one magnetic run in fifty ended in another state."}, "notes": ["A learned potential took the relaxation's first steps, and DFT finished it. No distortion of lower symmetry was looked for, except any that an order of spins or orbitals brings, so the crystal may be unstable against one.", "The hull is built from a list of measured and predicted phases of these elements, in the same method. Most of those were relaxed by a learned potential and then loosely by DFT, which in a few left the potential's cell as it was.", "In our tests the cohesive energies of 22 transition metals missed by 0.4 eV per atom on average, and a compound carries its elements' errors in proportion.", "A label such as O1 counts that element's sites, in the structure's order.", "The formation energy is relative to bcc Ba, fcc Cu and O₂ molecules.", "Its gap is called direct or indirect in the zone of the magnetic cell, which is twice as large as the crystal's primitive cell and folds its bands.", "r²SCAN can choose the wrong magnetic order, or give one to a crystal that really has none."], "caution": "Some of these results are doubtful; see the notes after them.", "structure": {"cell": {"a": 3.969, "b": 11.59, "c": 3.893}, "sites": [["Ba", "2a", 0, 0, 0], ["Cu", "4j", 0, 0.3357, 0.5], ["O", "2c", 0.5, 0, 0.5], ["O", "4j", 0, 0.1737, 0.5]], "relaxed_in": "r²SCAN", "before_relaxation": {"source": "a calculated one, made by putting other elements into a structure from the Materials Project or the Crystallography Open Database and relaxing it with the learned potential PET-OMat", "space_group": "Cmmm", "cell": {"a": 4.063, "b": 11.589, "c": 3.949}, "sites": [["Ba", "2a", 0, 0, 0], ["Cu", "4j", 0, 0.3361, 0.5], ["O", "2c", 0.5, 0, 0.5], ["O", "4j", 0, 0.1736, 0.5]]}}, "values": {"formation_energy_eV_per_atom": -1.489, "energy_above_hull_meV_per_atom": 11, "cohesive_energy_eV_per_atom": 4.55, "band_gap_eV": 0.98, "gap_is_direct": false, "least_direct_gap_eV": 1.21, "density_g_per_cm3": 5.79, "volume_Å3_per_atom": 14.92, "magnetic_order": "antiferromagnetic", "kind_of_order_is_decided_in_this_method": true, "net_moment_μB_per_formula_unit": 0.0, "dimensions_of_bonding": 3, "is_polar": false, "nearest_neighbours_Å": {"Cu–O": 1.88, "Ba–O": 2.78}, "neighbours": {"Ba": "8 O (4 at 2.78 and 4 at 2.80 Å) [distorted BaO₈ cube]", "Cu": "4 O (1 at 1.88, 1 at 1.90 and 2 at 1.99 Å) [CuO₄ square, angles 87 to 93°]", "O1": "2 Cu at 1.90 Å (180° apart) and 4 Ba at 2.78 Å", "O2": "3 Cu (1 at 1.88 and 2 at 1.99 Å) and 2 Ba at 2.80 Å"}, "shortest_distances_of_other_pairs_Å": {"Cu–Cu": 2.81, "Ba–Cu": 3.37, "Ba–Ba": 3.89}, "lowest_mixture_of_other_formulas": [{"formula": "BaCuO2", "space_group": "Cmcm", "share_of_atoms": 0.667, "formation_energy_eV_per_atom": -1.864, "structure_is_from": "the Materials Project"}, {"formula": "CuO", "space_group": "C2/c", "share_of_atoms": 0.333, "formation_energy_eV_per_atom": -0.771, "structure_is_from": "the Materials Project"}], "energy_above_that_mixture_meV_per_atom": 11}, "notes_on_the_results": {"notes": ["Through its 8 O, Ba shares faces with 2 Ba, edges with 2 Ba and 8 Cu, and corners with 4 Ba and 4 Cu. Through its 4 O, Cu shares edges with 4 Ba and 2 Cu, and corners with 2 Ba and 3 Cu (Cu–O–Cu 174 to 180°).", "Another structure of this formula, one built by analogy in space group Pmmn, is level with the crystal, and has nearly the same volume.", "The relaxed crystal is itself among the listed phases, one built by analogy.", "Without a U, the gap in r²SCAN of a compound with moments on an open d shell can be several times too narrow."]}, "run_times": {"relaxation_and_ground_state": ["r²SCAN single point, 16 runs: from 7 s (6 atoms, 288 k-points, light settings) to 48 s (6 atoms, 972 k-points, spin-polarised) on 4 vCPUs (AMD EPYC), summing to 6.0 min.", "r²SCAN single point, 7 runs (12 atoms, spin-polarised): from 9 s (144 k-points, light settings) to 13 s (200 k-points) on 16 vCPUs (AMD EPYC), summing to 72 s.", "r²SCAN relaxation, 6 runs: from 11 s (6 atoms, 972 k-points, 5 steps) to 15 s (6 atoms, 400 k-points, spin-polarised, 5 steps) on 16 vCPUs (AMD EPYC), summing to 73 s.", "r²SCAN single point with band energies, 3 runs (12 atoms, 200 k-points, spin-polarised): from 10 s (bands at 15 k-points) to 32 s (bands at 217 k-points) on 16 vCPUs (AMD EPYC), summing to 63 s.", "Together these used 79 vCPU-minutes."]}}